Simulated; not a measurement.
{"formula": "Rb2AuTaS4", "space_group": "Fddd", "property": "band gap", "method": {"name": "HSE06, without phonons or spin–orbit coupling, but for the values that name the coupling", "program": "dft", "known_error": "In our tests on 150 semiconductors to which it gave 1 to 4 eV, HSE06 missed the measured gap by 0.3 eV on average, and was up to about 1 eV too narrow in ionic ones."}, "notes": ["HSE06's band edges were sought on its k-mesh, at points where the ground state's bands lie at or near their edges, and where its own levels pointed to a narrower gap. So a place that symmetry doesn't fix is usually taken from those bands, and is only rough.", "The change that spin–orbit coupling makes to the gap is from HSE06 made self-consistent with it.", "Coordinates of k are in the reciprocal axes of the conventional cell."], "values": {"band_gap_eV": 2.73, "gap_type": "indirect", "valence_top_at": "near k = (0.57, 0, 0)", "conduction_bottom_at": "Γ", "least_direct_gap_eV": 2.93, "least_direct_gap_at": "near k = (0.53, 0.05, 0.01)", "band_gap_with_spin_orbit_eV": 2.7, "least_direct_gap_with_spin_orbit_eV": 2.88}, "structure": {"origin_choice": 2, "cell": {"a": 5.78, "b": 13.448, "c": 23.487}, "sites": [["Rb", "16g", 0.125, 0.125, 0.3017], ["Au", "8a", 0.125, 0.125, 0.125], ["Ta", "8b", 0.125, 0.125, 0.625], ["S", "32h", 0.0962, 0.2727, 0.8185]], "relaxed_in": "r²SCAN+rVV10", "starting_structure": "a calculated one from the Alexandria database"}, "ground_state": {"method": "r²SCAN+rVV10", "program": "dft", "energy_above_hull_meV_per_atom": 41, "band_gap_eV": 2.11, "band_gap_with_spin_orbit_eV": 2.08, "magnetic_order": "none"}, "run_times": {"this_property": ["HSE06 single point with band energies (16 atoms, 30 k-points, bands at 6 k-points): 28 s on 32 vCPUs (Intel Xeon).", "HSE06 single point with band energies (16 atoms, 12 k-points, bands at 2 k-points): 32 s on 16 vCPUs (Intel Xeon).", "HSE06+SOC single point with band energies (16 atoms, 12 k-points, bands at 2 k-points): 77 s on 32 vCPUs (Intel Xeon).", "Together these used 65 vCPU-minutes."]}}